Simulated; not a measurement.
{"formula": "DyFeO3", "space_group": "Pnma", "property": "relaxed structure and ground state", "method": {"name": "PBE", "program": "our DFT code", "in_general": "The crystal is relaxed with density functional theory in our DFT code, a plane-wave PAW code, using PBE, a GGA functional, with spin. DFT starts from a learned potential's guess (PET-MAD or PET-OMat) where that lies near the starting structure, and from the starting structure too where the guess goes far. A few collinear magnetic orders are tried wherever a moment survives, and the relaxation keeps the starting symmetry unless such an order lowers it. All this is at 0 K, for perfectly ordered crystals, without zero-point energy, spin–orbit coupling, a Hubbard U or long-range dispersion forces.", "caveats": ["Holding 4f in the core can leave false steps in formation energy against La and Lu, which keep it in the valence. We haven't measured them in PBE. A frozen 4f shell overstates the lanthanides' contraction. In our r²SCAN tests against measured cells, insulators' volumes were typically 2% too large with Pr or Nd and 1 to 2% too small with Dy to Tm, against 0.5% too large with Y, La or Lu.", "Our PAW files hold the 4f electrons of Dy in the core, as those of a trivalent ion, so its 4f moments and levels are left out unless a method treats that shell by name."]}, "notes": ["Dy is calculated as trivalent, with its 4f electrons held in the core, so their moment and levels are left out. Its PAW file is pslibrary's, regenerated by Quantum ESPRESSO 7.5's atomic code with an added f projector that was set by agreement with VASP.", "Holding 4f in the core can leave false steps in formation energy against La and Lu, which keep it in the valence. We haven't measured them in PBE. A frozen 4f shell overstates the lanthanides' contraction. In our r²SCAN tests against measured cells, insulators' volumes were typically 2% too large with Pr or Nd and 1 to 2% too small with Dy to Tm, against 0.5% too large with Y, La or Lu."], "values": {"volume_Å3_per_atom": 11.41, "density_g_per_cm3": 7.75, "formation_energy_eV_per_atom": -2.425, "band_gap_eV": 0.57, "least_direct_gap_eV": 0.57, "magnetic_order_without_4f_moments": "antiferromagnetic", "net_spin_moment_without_4f_moments_μB_per_formula_unit": 0.0, "largest_atomic_spin_moment_without_4f_moments_μB": 3.53}, "structure": {"cell": {"a": 5.658, "b": 7.636, "c": 5.282}, "sites": [["Dy", "4c", 0.0731, 0.25, 0.4791], ["Fe", "4a", 0, 0, 0], ["O", "4c", 0.4598, 0.25, 0.614], ["O", "8d", 0.1936, 0.5582, 0.6931]], "relaxed_in": "PBE", "starting_structure": "a measured one from the Crystallography Open Database", "before_relaxation": {"space_group": "Pnma", "cell": {"a": 5.596, "b": 7.629, "c": 5.301}, "sites": [["Dy", "4c", 0.0666, 0.25, 0.4828], ["Fe", "4a", 0, 0, 0], ["O", "4c", 0.4626, 0.25, 0.6081], ["O", "8d", 0.1967, 0.5557, 0.6925]]}}, "measured": ["Measured at 293 K: a = 5.596 Å, b = 7.629 Å and c = 5.301 Å (Streltsov and Ishizawa, Acta Crystallographica B, 1999; COD 2003125). The relaxed volume is 0.8% larger. In the measured cell, the relaxed fractional coordinates put every atom within 0.05 Å of its measured place."], "notes_on_the_results": {"notes": ["Relaxed DyFeO₃: space group Pnma, 20 atoms in the primitive cell, 11.41 Å³ per atom, 7.75 g/cm³", "Neighbours: Dy has 8 O at 2.24 to 2.70 Å [1 more O at 3.20 Å]. Fe has 6 O (4 at 2.01 and 2 at 2.06 Å) [FeO₆ octahedron]. O1 has 2 Fe at 2.01 Å (143° apart) and 2 Dy at 2.24 and 2.30 Å. O2 has 2 Fe at 2.01 and 2.06 Å (144° apart) and 3 Dy (1 at 2.29, 1 at 2.48 and 1 at 2.70 Å). The shortest Dy–Fe distance is 3.08 Å, Dy–Dy 3.72 Å and Fe–Fe 3.82 Å.", "Formation energy: −2.425 eV per atom, from hcp Dy (space group P6_3/mmc), ferromagnetic bcc Fe (space group Im-3m) and O₂ molecules.", "Magnetism: antiferromagnetic, with no net moment. Spins are opposed in all of the Fe–Fe pairs at 3.82 Å and in all at 3.87 Å. The spins form alternating (110) layers, 2.3 Å apart. The pairs that O bridges at over 140° are Fe–O–Fe at 3.82 Å (143°) and 3.87 Å (144°), all opposed. The moments within atomic spheres, whose radii are about 0.4 of each atom's shortest bond and so grow with it, are Fe ±3.53 μB. Dy's 4f moment is left out, since its 4f electrons are held in the core.", "This is the lowest state found from 30 collinear starts. On one structure close to the final one, rougher runs with fewer k-points give the states these energies in meV per Fe, by the share of Fe–Fe pairs that are opposed: this order (all at 3.82 Å and all at 3.87 Å), −239; none at 3.82 Å and all at 3.87 Å, −146; half at 3.82 Å and half at 3.87 Å, −85; none at 3.82 Å and half at 3.87 Å, −63; parallel, 0. With each relaxed and with the full k-points, this state lies 179 meV per Fe below parallel spins. The list leaves out further states, from −53 up. In the list, the states at −146, −85, −63 and 0 are metals.", "Band gap (PBE): 0.57 eV, direct, at the zone-boundary point k = (0, 0.5, 0.5). Here k is in the reciprocal axes of the conventional cell."]}, "run_times": {"this_calculation": ["Our DFT code, PBE single point, 22 runs (20 atoms): from 12 s (36 k-points, spin-polarised) to 51 s (90 k-points, spin-polarised, light settings) on 4 vCPUs, summing to 13 min.", "Our DFT code, PBE single point, 19 runs (spin-polarised): from 12 s to 5.0 min (both of those: 40 atoms, 48 k-points, light settings) on 16 vCPUs, summing to 13 min.", "Our DFT code, PBE relaxation, 3 runs (20 atoms, spin-polarised): from 95 s (180 k-points, 11 steps) to 1.9 min (180 k-points, 10 steps) on 16 vCPUs (AMD EPYC), summing to 5.2 min.", "Our DFT code, PBE single point with band energies, 2 runs (20 atoms, 180 k-points, spin-polarised): 19 s (bands at 28 k-points) and 48 s (bands at 166 k-points) on 16 vCPUs.", "Together these used 6.1 vCPU-hours."]}}